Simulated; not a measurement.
{"formula": "Gd(OH)S", "space_group": "P2_1/m", "property": "electric field gradients and quadrupole couplings", "method": {"name": "r²SCAN", "program": "dft", "known_error": "In our tests on 74 crystals, none a known magnet or with a U, 83 quadrupole couplings lay typically 10% from the measured ones, but small ones can be far off, and in four salts with nearly degenerate d orbitals Fe's Mössbauer splittings were mostly 1.6 to 3 times too large."}, "notes": ["The gradients are for atoms at rest. Vzz is the tensor's principal value of largest size. A coupling is the size of eQVzz/h, for the isotope's tabulated quadrupole moment Q (Stone, IAEA, INDC(NDS)-0833, 2021).", "Spin–orbit coupling is left out, which can move the gradients at and beside Gd. In our tests it moved some heavy elements' by next to nothing, and Bi's in Bi₂Se₃ by over half.", "The gradient at Gd is less sure than the known error says: in our tests on three metals, Gd's was 0.4 to 1.6 times the measured one.", "The gradients are those of the magnetic state, whose order, uneven filling of the orbitals or slight distortion can give a site a gradient or an asymmetry that the structure's symmetry forbids. Where it makes a site's atoms differ, the largest is given. An NQR line leaves out the hyperfine field of that order, which would split it.", "Our tests had no ²H. Where water or a CH₃, NH₃ or NH₄ group turns, a measured coupling is an average, and can be far smaller.", "The remaining notes are on the crystal's structure and ground state.", "The gap in r²SCAN is typically 20 to 30% too narrow, by our tests.", "r²SCAN can choose the wrong magnetic order, or give one to a crystal that really has none."], "caution": "Some of these results are doubtful; see the notes after them.", "values": {"sites": {"Gd": {"Vzz_1e21_V_per_m2": 6.27, "asymmetry": 0.62, "isotope": "155Gd", "quadrupole_coupling_size_MHz": 193, "highest_NQR_line_MHz": 102}, "O": {"Vzz_1e21_V_per_m2": 11.2, "asymmetry": 0.02, "Vzz_axis": "along a (towards a neighbouring H)", "isotope": "17O", "quadrupole_coupling_size_MHz": 6.92, "highest_NQR_line_MHz": 2.08}, "H": {"Vzz_1e21_V_per_m2": 4.15, "asymmetry": 0.01, "isotope": "2H", "quadrupole_coupling_size_MHz": 0.287, "highest_NQR_line_MHz": 0.216}, "S": {"Vzz_1e21_V_per_m2": -0.96, "asymmetry": 0.83, "isotope": "33S", "quadrupole_coupling_size_MHz": 1.61, "highest_NQR_line_MHz": 0.895}}}, "structure": {"cell": {"a": 5.504, "b": 3.983, "c": 6.416, "beta": 113.61}, "sites": [["Gd", "2e", 0.1498, 0.25, 0.2865], ["O", "2e", 0.8178, 0.25, 0.9101], ["H", "2e", 0.6356, 0.25, 0.8955], ["S", "2e", 0.6939, 0.25, 0.3697]], "relaxed_in": "r²SCAN", "starting_structure": "a calculated one, made by putting other elements into a structure from the Materials Project or the Crystallography Open Database and relaxing it with the learned potential PET-OMat"}, "ground_state": {"method": "r²SCAN", "program": "dft", "energy_above_hull_meV_per_atom": 0, "magnetic_order": "antiferromagnetic"}, "notes_on_the_results": {"notes": ["By Löwdin's projections, O's p orbital along the axis of Vzz holds 1.50 electrons, and the two across it 1.77 each on average. These counts move charge from anions to cations, so they compare only between sites with like neighbours, and to about 0.03 electron. In our tests such counts followed large changes of a gradient, but not always those of about 10%.", "Where the asymmetry is near 1, Vzz's sign and axis say little."]}, "run_times": {"this_property": ["r²SCAN single point with electric field gradients (16 atoms, 150 k-points, spin-polarised): 32 s on 16 vCPUs (Intel Xeon).", "r²SCAN single point (16 atoms, 150 k-points, spin-polarised): 45 s on 16 vCPUs (Intel Xeon).", "Together these used 21 vCPU-minutes."]}}